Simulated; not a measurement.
{"series": "Guests in place of Cu at the Σ5 (310)[001] symmetric tilt boundary of CuAl2 (θ phase)", "what_changes": "the guest", "about": "These values are gathered from the members' own records, and the series may have further members that aren't given here. A pair of members is compared in the methods that have both. The methods disagree on it if two put it in opposite orders, each by more than any stated margin, and it's otherwise too close to tell if one is within that margin. Signs are counted likewise. A percentage is null where the mean size is within the margin. Agreement between methods doesn't show that they're right.", "quantities": [{"quantity": "segregation energy, in eV: the guest's lowest form at the boundary less its lowest in the bulk, so negative where it's bound", "methods_and_checks": [{"for": ["Mg in place of Cu", "Al in place of Cu", "Si in place of Cu", "P in place of Cu", "S in place of Cu", "Cl in place of Cu", "Ti in place of Cu", "Ni in place of Cu", "Zn in place of Cu", "Ge in place of Cu", "Zr in place of Cu", "Mo in place of Cu", "Ru in place of Cu", "Pd in place of Cu", "Ag in place of Cu", "In in place of Cu", "Sn in place of Cu", "Ta in place of Cu", "W in place of Cu"], "about": "r²SCAN relaxations, from a learned potential's search, with the other methods as single points on those structures, scaled to their own lattices. They're at 0 K, with one guest in a small periodic cell. A guest is kept to its named sort of site, in the bulk too, though it may prefer another. In our tests on 6 cases in conducting compounds, twice the area moved the lowest segregation energy by 0.03 eV on average (3% of the mean size, and at most 0.05 eV), and the change in the work of separation by 0.02 eV on average (2% of the mean size, and at most 0.03 eV). Harder searches on other potentials found a form over 0.05 eV lower, in the bulk or at the boundary, in 1 of 20 random cases, and on the faces in 1 of 20. The wider cells were of NiAl, RuAl and TiN, the searches were in those, ZrN and TaN, and neither had a silicide or an antisite. Too few measurements could be compared to pass or fail our segregation energies in conducting compounds. Against the only one, a loosely measured free energy in NiAl, r²SCAN bound the guest too strongly, by 438% of the measured size."}, {"for": ["Mn in place of Cu", "Co in place of Cu"], "about": "r²SCAN relaxations, from a learned potential's search, with the other methods as single points on those structures, scaled to their own lattices. They're at 0 K, with one guest in a small periodic cell. A guest is kept to its named sort of site, in the bulk too, though it may prefer another. In our tests on 6 cases in conducting compounds, twice the area moved the lowest segregation energy by 0.03 eV on average (3% of the mean size, and at most 0.05 eV), and the change in the work of separation by 0.02 eV on average (2% of the mean size, and at most 0.03 eV). Harder searches on other potentials found a form over 0.05 eV lower, in the bulk or at the boundary, in 1 of 20 random cases, and on the faces in 1 of 20. The wider cells were of NiAl, RuAl and TiN, the searches were in those, ZrN and TaN, and neither had a silicide or an antisite. Too few measurements could be compared to pass or fail our segregation energies in conducting compounds. Against the only one, a loosely measured free energy in NiAl, r²SCAN bound the guest too strongly, by 438% of the measured size."}], "members": [{"member": "Mg in place of Cu", "r²SCAN": -0.26, "PBEsol": -0.16, "RPBE": -0.21}, {"member": "Al in place of Cu", "r²SCAN": -0.03, "PBEsol": -0.01, "RPBE": -0.01}, {"member": "Si in place of Cu", "r²SCAN": -0.03, "RPBE": 0.01}, {"member": "P in place of Cu", "r²SCAN": -0.46, "PBEsol": -0.33, "RPBE": -0.41}, {"member": "S in place of Cu", "PBEsol": -0.95, "RPBE": -0.66}, {"member": "Cl in place of Cu", "r²SCAN": -0.62, "PBEsol": -0.82, "RPBE": -0.65}, {"member": "Ti in place of Cu", "note": "A form at the boundary that relaxed about 0.3 eV lower isn't counted, since in it the guest or a host's atom moved to the other element's site.", "r²SCAN": -0.47, "PBEsol": -0.24, "RPBE": -0.34}, {"member": "Mn in place of Cu", "r²SCAN": 0.06}, {"member": "Co in place of Cu", "r²SCAN": -0.09, "PBEsol": -0.09, "RPBE": -0.1}, {"member": "Ni in place of Cu", "r²SCAN": -0.05, "PBEsol": -0.04, "RPBE": -0.05}, {"member": "Zn in place of Cu", "PBEsol": 0.0, "RPBE": -0.01}, {"member": "Ge in place of Cu", "r²SCAN": -0.11, "PBEsol": -0.03, "RPBE": -0.04}, {"member": "Zr in place of Cu", "note": "A form at the boundary that relaxed about 0.2 eV lower isn't counted, since in it the guest and another defect lie apart. A form that counts at the boundary moves three or more of the host's atoms by over 0.6 Å in this narrow cell, so its energy may depend on the coverage. ", "r²SCAN": -1.41, "PBEsol": -1.13, "RPBE": -1.08}, {"member": "Mo in place of Cu", "note": "A form at the boundary that relaxed about 0.3 eV lower isn't counted, since in it the guest or a host's atom moved to the other element's site. A form that counts at the boundary moves three or more of the host's atoms by over 0.6 Å in this narrow cell, so its energy may depend on the coverage. ", "r²SCAN": -0.14, "PBEsol": 0.03, "RPBE": -0.05}, {"member": "Ru in place of Cu", "r²SCAN": -0.01, "RPBE": -0.05}, {"member": "Pd in place of Cu", "r²SCAN": -0.06, "PBEsol": -0.05, "RPBE": -0.05}, {"member": "Ag in place of Cu", "r²SCAN": -0.09, "PBEsol": -0.07, "RPBE": -0.07}, {"member": "In in place of Cu", "r²SCAN": -0.3, "PBEsol": -0.2, "RPBE": -0.23}, {"member": "Sn in place of Cu", "r²SCAN": -0.34, "PBEsol": -0.24, "RPBE": -0.25}, {"member": "Ta in place of Cu", "note": "A form at the boundary that relaxed about 0.6 eV lower isn't counted, since in it the guest or a host's atom moved to the other element's site.", "r²SCAN": -0.64, "PBEsol": -0.39, "RPBE": -0.45}, {"member": "W in place of Cu", "note": "A form that counts at the boundary moves three or more of the host's atoms by over 0.6 Å in this narrow cell, so its energy may depend on the coverage. ", "r²SCAN": -0.3, "PBEsol": -0.05, "RPBE": -0.19}]}, {"quantity": "change in the ideal work of separation, in eV for each guest, when the boundary is parted into two free faces, with the guest in its lowest form on or just under either face", "methods_and_checks": [{"for": ["Mg in place of Cu", "Al in place of Cu", "Si in place of Cu", "P in place of Cu", "S in place of Cu", "Cl in place of Cu", "Ti in place of Cu", "Ni in place of Cu", "Zn in place of Cu", "Ge in place of Cu", "Zr in place of Cu", "Mo in place of Cu", "Ru in place of Cu", "Pd in place of Cu", "Ag in place of Cu", "In in place of Cu", "Sn in place of Cu", "Ta in place of Cu", "W in place of Cu"], "about": "r²SCAN relaxations, from a learned potential's search, with the other methods as single points on those structures, scaled to their own lattices. They're at 0 K, with one guest in a small periodic cell. A guest is kept to its named sort of site, in the bulk too, though it may prefer another. In our tests on 6 cases in conducting compounds, twice the area moved the lowest segregation energy by 0.03 eV on average (3% of the mean size, and at most 0.05 eV), and the change in the work of separation by 0.02 eV on average (2% of the mean size, and at most 0.03 eV). Harder searches on other potentials found a form over 0.05 eV lower, in the bulk or at the boundary, in 1 of 20 random cases, and on the faces in 1 of 20. The wider cells were of NiAl, RuAl and TiN, the searches were in those, ZrN and TaN, and neither had a silicide or an antisite. Too few measurements could be compared to pass or fail our changes to cohesion in conducting compounds. r²SCAN had the right sign for 0 of 2 guests that mechanical tests find to strengthen NiAl's boundaries, or for 2 of 2 with the guest left where the cut finds it. No other compound was checked."}, {"for": ["Mn in place of Cu", "Co in place of Cu"], "about": "r²SCAN relaxations, from a learned potential's search, with the other methods as single points on those structures, scaled to their own lattices. They're at 0 K, with one guest in a small periodic cell. A guest is kept to its named sort of site, in the bulk too, though it may prefer another. In our tests on 6 cases in conducting compounds, twice the area moved the lowest segregation energy by 0.03 eV on average (3% of the mean size, and at most 0.05 eV), and the change in the work of separation by 0.02 eV on average (2% of the mean size, and at most 0.03 eV). Harder searches on other potentials found a form over 0.05 eV lower, in the bulk or at the boundary, in 1 of 20 random cases, and on the faces in 1 of 20. The wider cells were of NiAl, RuAl and TiN, the searches were in those, ZrN and TaN, and neither had a silicide or an antisite. Too few measurements could be compared to pass or fail our changes to cohesion in conducting compounds. r²SCAN had the right sign for 0 of 2 guests that mechanical tests find to strengthen NiAl's boundaries, or for 2 of 2 with the guest left where the cut finds it. No other compound was checked."}], "members": [{"member": "Mg in place of Cu", "r²SCAN": -1.62, "PBEsol": -1.68, "RPBE": -1.27}, {"member": "Al in place of Cu", "r²SCAN": -1.0, "PBEsol": -0.96, "RPBE": -0.73}, {"member": "Si in place of Cu", "r²SCAN": -0.96, "PBEsol": -0.86, "RPBE": -0.75}, {"member": "P in place of Cu", "r²SCAN": -0.95, "PBEsol": -0.9, "RPBE": -0.73}, {"member": "S in place of Cu", "r²SCAN": -1.83, "PBEsol": -1.58, "RPBE": -1.68}, {"member": "Cl in place of Cu", "r²SCAN": -3.4, "PBEsol": -3.04, "RPBE": -3.12}, {"member": "Ti in place of Cu", "note": "A form at the boundary that relaxed about 0.3 eV lower isn't counted, since in it the guest or a host's atom moved to the other element's site."}, {"member": "Mn in place of Cu", "r²SCAN": -0.15}, {"member": "Co in place of Cu", "r²SCAN": 0.06, "PBEsol": 0.03, "RPBE": 0.05}, {"member": "Ni in place of Cu", "PBEsol": 0.01}, {"member": "Zn in place of Cu", "r²SCAN": -0.67, "PBEsol": -0.64, "RPBE": -0.6}, {"member": "Ge in place of Cu", "r²SCAN": -1.36, "PBEsol": -1.26, "RPBE": -1.16}, {"member": "Zr in place of Cu", "note": "A form at the boundary that relaxed about 0.2 eV lower isn't counted, since in it the guest and another defect lie apart. A form that counts at the boundary moves three or more of the host's atoms by over 0.6 Å in this narrow cell, so its energy may depend on the coverage. A form on the faces that relaxed about 0.4 eV lower isn't counted, since in it the host slid or rebuilt. A form that counts on the faces moves three or more of the host's atoms by over 0.6 Å in this narrow cell, so its energy may depend on the coverage. ", "r²SCAN": -0.23, "PBEsol": -0.3, "RPBE": 0.01}, {"member": "Mo in place of Cu", "note": "A form at the boundary that relaxed about 0.3 eV lower isn't counted, since in it the guest or a host's atom moved to the other element's site. A form that counts at the boundary moves three or more of the host's atoms by over 0.6 Å in this narrow cell, so its energy may depend on the coverage. A form that counts on the faces moves three or more of the host's atoms by over 0.6 Å in this narrow cell, so its energy may depend on the coverage. ", "r²SCAN": -0.21, "PBEsol": -0.17, "RPBE": -0.06}, {"member": "Ru in place of Cu", "r²SCAN": 0.06, "PBEsol": 0.07, "RPBE": 0.08}, {"member": "Pd in place of Cu", "r²SCAN": 0.1, "PBEsol": 0.11, "RPBE": 0.1}, {"member": "Ag in place of Cu", "r²SCAN": -0.64, "PBEsol": -0.56, "RPBE": -0.56}, {"member": "In in place of Cu", "r²SCAN": -2.08, "PBEsol": -1.96, "RPBE": -1.83}, {"member": "Sn in place of Cu", "r²SCAN": -2.28, "PBEsol": -2.13, "RPBE": -1.94}, {"member": "Ta in place of Cu", "note": "A form at the boundary that relaxed about 0.6 eV lower isn't counted, since in it the guest or a host's atom moved to the other element's site. A form that counts on the faces moves three or more of the host's atoms by over 0.6 Å in this narrow cell, so its energy may depend on the coverage. ", "r²SCAN": -0.11, "PBEsol": -0.13, "RPBE": -0.01}, {"member": "W in place of Cu", "note": "A form that counts at the boundary moves three or more of the host's atoms by over 0.6 Å in this narrow cell, so its energy may depend on the coverage. A form that counts on the faces moves three or more of the host's atoms by over 0.6 Å in this narrow cell, so its energy may depend on the coverage. ", "r²SCAN": 0.15, "PBEsol": 0.08, "RPBE": 0.3}]}]}